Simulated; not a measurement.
{"series": "Ta in place of Cu at the grain boundaries of CuAl2 (θ phase)", "what_changes": "the boundary", "about": "These values are gathered from the members' own records, and the series may have further members that aren't given here. A pair of members is compared in the methods that have both. The methods disagree on it if two put it in opposite orders, each by more than any stated margin, and it's otherwise too close to tell if one is within that margin. Signs are counted likewise. A percentage is null where the mean size is within the margin. Agreement between methods doesn't show that they're right.", "quantities": [{"quantity": "segregation energy, in eV: the guest's lowest form at the boundary less its lowest in the bulk, so negative where it's bound", "methods_and_checks": ["r²SCAN relaxations, from a learned potential's search, with the other methods as single points on those structures, scaled to their own lattices. They're at 0 K, with one guest in a small periodic cell. A guest is kept to its named sort of site, in the bulk too, though it may prefer another. In our tests on 6 cases in conducting compounds, twice the area moved the lowest segregation energy by 0.03 eV on average (3% of the mean size, and at most 0.05 eV), and the change in the work of separation by 0.02 eV on average (2% of the mean size, and at most 0.03 eV). Harder searches on other potentials found a form over 0.05 eV lower, in the bulk or at the boundary, in 1 of 20 random cases, and on the faces in 1 of 20. The wider cells were of NiAl, RuAl and TiN, the searches were in those, ZrN and TaN, and neither had a silicide or an antisite. Too few measurements could be compared to pass or fail our segregation energies in conducting compounds. Against the only one, a loosely measured free energy in NiAl, r²SCAN bound the guest too strongly, by 438% of the measured size."], "members": [{"member": "(101)[010] symmetric tilt boundary", "note": "A form that counts at the boundary moves three or more of the host's atoms by over 0.6 Å in this narrow cell, so its energy may depend on the coverage. ", "r²SCAN": -0.72, "PBEsol": -0.28, "RPBE": -0.41}, {"member": "(112)[1-10] symmetric tilt boundary", "r²SCAN": -1.58, "PBEsol": -1.36, "RPBE": -1.22}, {"member": "Σ5 (310)[001] symmetric tilt boundary", "note": "A form at the boundary that relaxed about 0.6 eV lower isn't counted, since in it the guest or a host's atom moved to the other element's site.", "r²SCAN": -0.64, "PBEsol": -0.39, "RPBE": -0.45}, {"member": "(211) twin boundary", "note": "A form at the boundary that relaxed about 0.7 eV lower isn't counted, since in it the guest or a host's atom moved to the other element's site.", "r²SCAN": -0.89, "PBEsol": -0.75, "RPBE": -0.75}], "agreement": {"margin": 0.05, "all methods": {"on_each_member's_sign": {"agree": 4, "disagree": 0}, "on_each_pair's_order": {"agree": 5, "disagree": 1}}, "PBEsol against r²SCAN": {"on_each_member's_sign": {"agree": 4, "disagree": 0}, "on_each_pair's_order": {"agree": 5, "disagree": 1}, "mean_difference": 0.262, "mean_absolute_difference_as_percent_of_the_mean_size": 27.4, "mean_absolute_difference_in_changes_between_members_as_percent_of_their_mean_size": 31.1}, "RPBE against r²SCAN": {"on_each_member's_sign": {"agree": 4, "disagree": 0}, "on_each_pair's_order": {"agree": 5, "disagree": 0, "too_close_to_tell": 1}, "mean_difference": 0.25, "mean_absolute_difference_as_percent_of_the_mean_size": 26.1, "mean_absolute_difference_in_changes_between_members_as_percent_of_their_mean_size": 26.1}}}, {"quantity": "change in the ideal work of separation, in eV for each guest, when the boundary is parted into two free faces, with the guest in its lowest form on or just under either face", "methods_and_checks": ["r²SCAN relaxations, from a learned potential's search, with the other methods as single points on those structures, scaled to their own lattices. They're at 0 K, with one guest in a small periodic cell. A guest is kept to its named sort of site, in the bulk too, though it may prefer another. In our tests on 6 cases in conducting compounds, twice the area moved the lowest segregation energy by 0.03 eV on average (3% of the mean size, and at most 0.05 eV), and the change in the work of separation by 0.02 eV on average (2% of the mean size, and at most 0.03 eV). Harder searches on other potentials found a form over 0.05 eV lower, in the bulk or at the boundary, in 1 of 20 random cases, and on the faces in 1 of 20. The wider cells were of NiAl, RuAl and TiN, the searches were in those, ZrN and TaN, and neither had a silicide or an antisite. Too few measurements could be compared to pass or fail our changes to cohesion in conducting compounds. r²SCAN had the right sign for 0 of 2 guests that mechanical tests find to strengthen NiAl's boundaries, or for 2 of 2 with the guest left where the cut finds it. No other compound was checked."], "members": [{"member": "(101)[010] symmetric tilt boundary", "note": "A form that counts at the boundary moves three or more of the host's atoms by over 0.6 Å in this narrow cell, so its energy may depend on the coverage. A form that counts on the faces moves three or more of the host's atoms by over 0.6 Å in this narrow cell, so its energy may depend on the coverage. ", "r²SCAN": -0.01, "PBEsol": -0.18, "RPBE": -0.12}, {"member": "(112)[1-10] symmetric tilt boundary", "note": "A form that counts on the faces moves three or more of the host's atoms by over 0.6 Å in this narrow cell, so its energy may depend on the coverage. So its faces are metastable, and the value of a guest that disturbs them is unsure by up to about 0.7 eV.", "r²SCAN": 0.14, "PBEsol": 0.12, "RPBE": 0.34}, {"member": "Σ5 (310)[001] symmetric tilt boundary", "note": "A form at the boundary that relaxed about 0.6 eV lower isn't counted, since in it the guest or a host's atom moved to the other element's site. A form that counts on the faces moves three or more of the host's atoms by over 0.6 Å in this narrow cell, so its energy may depend on the coverage. ", "r²SCAN": -0.11, "PBEsol": -0.13, "RPBE": -0.01}, {"member": "(211) twin boundary", "note": "A form at the boundary that relaxed about 0.7 eV lower isn't counted, since in it the guest or a host's atom moved to the other element's site. A form that counts on the faces moves three or more of the host's atoms by over 0.6 Å in this narrow cell, so its energy may depend on the coverage. ", "r²SCAN": -0.3, "PBEsol": -0.17, "RPBE": -0.02}], "agreement": {"margin": 0.05, "all methods": {"on_each_member's_sign": {"agree": 1, "disagree": 0, "too_close_to_tell": 3}, "on_each_pair's_order": {"agree": 3, "disagree": 2, "too_close_to_tell": 1}}, "PBEsol against r²SCAN": {"on_each_member's_sign": {"agree": 3, "disagree": 0, "too_close_to_tell": 1}, "on_each_pair's_order": {"agree": 3, "disagree": 0, "too_close_to_tell": 3}, "mean_difference": -0.02, "mean_absolute_difference_as_percent_of_the_mean_size": 60.7, "mean_absolute_difference_in_changes_between_members_as_percent_of_their_mean_size": 63.4}, "RPBE against r²SCAN": {"on_each_member's_sign": {"agree": 1, "disagree": 0, "too_close_to_tell": 3}, "on_each_pair's_order": {"agree": 3, "disagree": 2, "too_close_to_tell": 1}, "mean_difference": 0.117, "mean_absolute_difference_as_percent_of_the_mean_size": 123.2, "mean_absolute_difference_in_changes_between_members_as_percent_of_their_mean_size": 89.4}}}]}